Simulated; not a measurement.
{"material": "P6₃/mmc TiSe(10-10) on Fm-3m YN(100)", "family": "metals on semiconductors and insulators", "design": {"substrate": "YN", "film": "TiSe", "fit": 1}, "method": "One abrupt interface between two stoichiometric slabs in vacuum, at 0 K, with the film strained to the substrate. Indices are on the axes of each space group's standard setting. Each crystal was relaxed beforehand in r²SCAN+rVV10 in VASP. The learned potential PET-MAD ranked its faces and endings, and with D3 chose the arrangement, and but for magnetic metals and some other magnets set the film's thinning and inner displacements and each slab's far face, which DFT holds as they are. r²SCAN+rVV10 in our DFT code (PAW, 480 eV, dipole correction) relaxed up to 6 Å on each side of the interface, and the same atoms of each slab alone, for up to three pairs of endings. The values are those of the pair with the highest work of separation less the cost of its two cuts, which is the potential's less what the bare slabs gain in DFT. Band edges are those of the unstrained bulk crystals in HSE06, plus any spin–orbit shift from r²SCAN in VASP, lined up by the atoms' potentials in each slab's middle, and followed to the interface along any field there.", "check_against_measurements": {"summary": "The barriers were compared with published measurements on 249 pairs, whatever face was measured and with a pair's two barriers related by its measured gap, and were 0.45 eV off for electrons and 0.53 for holes (root mean square), with the largest misses on wide gaps. Their differences between two substrates under one metal beat predicting none, though for electrons only narrowly without the gaps of over 5 eV, but those between two metals on one substrate didn't: they were 0.44 eV off against 0.38, though 70% of those measured at 0.2 eV or more had the right sign. The works were compared with those of 62 pairs, mostly from liquid drops on ceramics or glass and then raised by 28% (the median by which the solid metals' calculated surface energies exceed their liquids' measured surface tensions), and were 0.76 J/m² too high on average, most of all on nitrides, SiC and diamond, and their differences were worse than predicting none (1.04 against 0.54 J/m²). The dipole is unchecked. Where two metals' barriers were calculated to differ by 0.65 eV or more, the measured difference was typically a third of that, so a ranking of metals is the calculation's, and may not hold in real contacts. The 25 electron barriers that were calculated at 0.6 eV or less, with 1.5 eV or more for holes, were 0.5 eV too low on average. About a fifth of the library was added after this comparison: most of its magnets, ordered alloys and semimetals, every crystal of over 24 atoms, and those with Pr, Nd or a noble gas. Eleven electron barriers with those metals, seven of them Cr's, were then 0.77 eV off, or 0.43 without Cr on BN, which was 2.2 eV too low. Three more were stopped unfinished.", "properties": {"electron barrier": {"bar": "missed, with an error in a change of substrate of 0.63 eV, against a bar of 0.40 and 1.31 for predicting no change", "least_change_taken_as_resolved": "0.65 eV"}, "hole barrier": {"bar": "missed, with an error in a change of substrate of 0.80 eV, against a bar of 0.40 and 1.71 for predicting no change", "least_change_taken_as_resolved": "0.8 eV"}}, "failed": {"a barrier's change between two metals on one substrate": "an error of 0.44 eV, against a bar of 0.40 and 0.38 for predicting no change", "work of separation": "an error in a change of 1.04 J/m², against a bar of 0.45 and 0.54 for predicting no change"}}, "known_limit": "Against measurements of liquid metals on crystals with a gap, this method's works of separation did worse than predicting no change. They are those of ideal, clean faces, and can be many times the measured ones, above all on diamond, SiC and nitrides. Our DFT code often warns that a k-mesh, which is shifted off Γ, lacks the crystal's symmetry. For 107 bulk crystals with that warning, the HSE06 gaps were within 0.1 eV of VASP's. Its effect on the slabs is untested.", "warnings": ["Nothing tests how far the two crystals would react in time, or whether this interface could be grown. Other faces, endings or oxygen contents can give very different values."], "caution": "Some of these results are doubtful; see the notes after them.", "substrate": {"formula": "YN", "space_group": "Fm-3m", "lattice_lengths_A": [4.887, 4.887, 4.887], "face": "(100)", "cells_in_the_ending": 1, "outer_planes_before_relaxing": "YN, YN at 2.4 Å", "on_the_relaxed_bare_face": "each element's outermost atom lies at a depth of 0.0 Å for Y and 0.0 Å for N", "hse06_gap_eV": 1.06, "r2scan_rvv10_gap_without_spin_orbit_coupling_eV": 0.55, "spin_orbit_coupling_included": true, "bare_ionisation_energy_eV": 3.98, "bare_electron_affinity_eV": 2.92}, "film": {"formula": "TiSe", "space_group": "P6_3/mmc", "lattice_lengths_A": [3.415, 3.415, 6.753], "face": "(10-10)", "cells_in_the_ending": 1, "outer_planes_before_relaxing": "Se, Ti₂ at 1.0 Å, Se at 2.0 Å, Se at 3.0 Å", "on_the_relaxed_bare_face": "each element's outermost atom lies at a depth of 0.0 Å for Se and 1.2 Å for Ti", "note": "The lattice lengths are the unstrained crystal's, and the bare levels the strained film's.", "bare_work_function_eV": 3.99}, "fit": "1 cell of TiSe(10-10) on 2 of YN(100), with [1-210] along [011], in 23.9 Å² and 56 atoms; the film is strained by +2.3% and +1.2% in the plane and −1.3% along its normal", "values": {"electron_barrier_eV": 0.47, "hole_barrier_eV": 0.59, "work_of_separation_J_per_m2": 0.62, "shortest_distance_across_A": 2.88, "interface_dipole_eV": 0.6}, "standard_errors": {}, "definitions": {"electron_barrier_eV": "The substrate's conduction edge less the Fermi level.", "hole_barrier_eV": "The Fermi level less the substrate's valence edge.", "work_of_separation_J_per_m2": "The energy to part the interface into two relaxed slabs, with the film still strained.", "shortest_distance_across_A": "The shortest distance between an atom of the substrate and one of the film.", "interface_dipole_eV": "How far joining raises the film's levels against the substrate's, from where a common vacuum level puts them."}, "search": ["the learned potential PET-MAD, with D3's dispersion, relaxed 32 placings, and has a work of separation of 0.73 J/m² for this one", "YN ends, before relaxing and in one cell of its face, in YN, YN at 2.4 Å", "TiSe ends, before relaxing and in one cell of its face, in Se, Ti₂ at 1.0 Å, Se at 2.0 Å, Se at 3.0 Å"], "other_endings": [], "bonding": "shortest distance across 2.88 Å (Se–Y, the film's atom first); contacts within 1.17 times their covalent radii and 0.7 Å of both atoms' shortest: Se–Y 4.2 per nm² at 2.88 Å", "structure": {"cell_A": [[3.455, 0.0, 0.0], [0.0, 6.911, 0.0], [0.0, 0.0, 50.4]], "symbols": "Y N Y N Y N Y N Y N Y N Y N Y N Y N Y N Y N Y N Y N Y N Y N Y N Y N Y N Y N Y N Se Ti Ti Se Se Ti Ti Se Se Ti Ti Se Se Ti Ti Se", "substrate_atoms": 40, "positions_from_the_learned_potential_A": [[1.73, 1.73, 7.53], [3.45, 3.45, 7.57], [0.0, 0.0, 9.91], [1.72, 1.73, 9.9], [1.73, 1.73, 12.37], [3.46, -0.0, 12.37], [3.46, 3.46, 14.81], [1.73, 1.73, 14.81], [1.73, 1.73, 17.25], [-0.0, 3.46, 17.25], [0.0, 0.0, 19.7], [1.73, 1.73, 19.7], [1.73, 1.73, 22.14], [3.46, -0.0, 22.14], [0.0, 0.0, 24.58], [1.73, 1.73, 24.58], [1.73, 1.73, 27.05], [3.45, 3.45, 27.05], [0.0, 0.0, 29.45], [1.73, 1.75, 29.4], [1.73, 5.18, 7.53], [3.45, 6.91, 7.57], [0.0, 3.46, 9.91], [1.72, 5.18, 9.9], [1.73, 5.18, 12.37], [3.46, 3.46, 12.37], [3.46, 6.91, 14.81], [1.73, 5.18, 14.81], [1.73, 5.18, 17.25], [-0.0, 6.91, 17.25], [-0.0, 3.46, 19.7], [1.73, 5.18, 19.7], [1.73, 5.18, 22.14], [3.46, 3.46, 22.14], [-0.0, 3.46, 24.58], [1.73, 5.18, 24.58], [1.73, 5.18, 27.04], [3.45, 0.01, 27.03], [3.46, 3.47, 29.48], [1.73, 5.16, 29.35], [1.73, 3.26, 42.87], [0.0, 4.79, 41.62], [0.0, 1.74, 41.62], [1.73, 6.72, 41.1], [0.0, 3.26, 39.74], [1.73, 5.03, 38.98], [1.73, 1.49, 38.98], [0.0, 6.72, 38.0], [1.73, 3.28, 36.96], [0.0, 4.94, 35.98], [0.0, 1.59, 36.04], [1.73, 6.77, 35.23], [0.0, 3.22, 33.89], [1.73, 5.08, 33.44], [1.73, 1.38, 33.3], [3.45, 6.64, 32.29]], "relaxed_positions_A": [[1.73, 1.73, 7.53], [3.45, 3.45, 7.57], [0.0, 0.0, 9.91], [1.72, 1.73, 9.9], [1.73, 1.73, 12.37], [3.46, 0.0, 12.37], [3.46, 3.46, 14.81], [1.73, 1.73, 14.81], [1.73, 1.73, 17.25], [0.0, 3.46, 17.25], [0.0, 0.0, 19.7], [1.73, 1.73, 19.7], [1.73, 1.73, 22.14], [3.46, 0.0, 22.14], [0.0, 0.0, 24.58], [1.73, 1.73, 24.58], [1.73, 1.72, 27.03], [3.46, 3.45, 27.05], [-0.0, 0.0, 29.43], [1.73, 1.73, 29.38], [1.73, 5.18, 7.53], [3.45, 6.91, 7.57], [0.0, 3.46, 9.91], [1.72, 5.18, 9.9], [1.73, 5.18, 12.37], [3.46, 3.46, 12.37], [3.46, 6.91, 14.81], [1.73, 5.18, 14.81], [1.73, 5.18, 17.25], [0.0, 6.91, 17.25], [0.0, 3.46, 19.7], [1.73, 5.18, 19.7], [1.73, 5.18, 22.14], [3.46, 3.46, 22.14], [0.0, 3.46, 24.58], [1.73, 5.18, 24.58], [1.73, 5.19, 27.03], [3.46, -0.0, 27.02], [3.46, 3.46, 29.42], [1.73, 5.15, 29.36], [1.73, 3.27, 42.94], [0.0, 4.8, 41.69], [0.0, 1.75, 41.69], [1.73, 6.73, 41.18], [0.0, 3.27, 39.81], [1.73, 5.04, 39.05], [1.73, 1.5, 39.05], [0.0, 6.73, 38.08], [1.73, 3.28, 36.98], [0.0, 4.97, 35.92], [0.0, 1.58, 35.95], [1.73, 6.74, 35.26], [0.0, 3.26, 33.88], [1.73, 5.13, 33.41], [1.73, 1.4, 33.37], [3.46, 6.71, 32.31]], "largest_force_eV_per_A": 0.044}, "notes_on_the_results": {"warnings": ["The calculated cell of TiSe differs in shape from its measured one by over 5%, so the fit and the strains may not be the real crystal's."]}, "run_times": ["structure search with the learned potential PET-MAD and D3 (56 atoms): 135 s on 16 vCPUs (AMD EPYC).", "r²SCAN+rVV10 potentials and edges of a bulk crystal in our DFT code (2 atoms): 4 s on 16 vCPUs (AMD EPYC).", "HSE06 band edges of a bulk crystal in our DFT code (2 atoms): 5 s on 16 vCPUs (AMD EPYC).", "r²SCAN+rVV10 relaxation of a slab in our DFT code, 3 runs (16 to 56 atoms): 34 to 151 s each on 16 vCPUs (Intel Xeon).", "r²SCAN+rVV10 single point of a slab in our DFT code, 3 runs (16 to 56 atoms): 25 to 253 s each on 16 vCPUs (AMD EPYC, Intel Xeon)."]}